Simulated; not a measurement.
{"formula": "CdCO3", "space_group": "R-3c", "property": "the elastic constants, and the bulk, shear and Young's moduli", "method": {"name": "small strains, starting from the crystal as relaxed in AM05", "program": "VASP 6.6.1", "run_in": "AM05", "as_run": ["VASP strained the relaxed crystal, in AM05."], "by_quantity": ["bulk modulus: AM05, Hill's mean"], "in_general": "The cell is strained slightly along each independent direction, its atoms are relaxed, and the elastic constants are read from the stresses, in the ground state's own method and magnetic order. The moduli are Hill's means for a dense polycrystal at 0 K. They say how a perfect crystal gives at first, and nothing of when it yields or breaks. Our DFT code, VASP or ABINIT gives the forces and stresses, and our own scripts fit the constants to them. Outside our DFT code they also relax the atoms, and they correct VASP's stress for its cutoff."}, "notes": ["VASP strained the relaxed crystal, in AM05."], "structure": {"cell": {"a": 4.948, "c": 16.358}, "sites": [["Cd", "6b", 0, 0, 0], ["C", "6a", 0, 0, 0.25], ["O", "18e", 0.2608, 0, 0.25]], "relaxed_in": "AM05", "starting_structure": "a measured one from the Crystallography Open Database"}, "values": {"bulk_modulus_in_GPa": 96, "shear_modulus_in_GPa": 34, "Young's_modulus_in_GPa": 91}, "notes_on_the_results": {"notes": ["Elastic constants in GPa (atoms relaxed under strains of about 1%, x along a and y in the plane of a and b): C₁₁ = 177, C₁₂ = 91.0, C₁₃ = 71.0, C₃₃ = 99.7, C₄₄ = 31.7, C₁₄ = 10.4.", "A polycrystal, by Hill's mean: bulk modulus 96.4 GPa, shear modulus 34.0 GPa, Young's modulus 91.3 GPa, Poisson's ratio 0.34."]}, "run_times": {"this_calculation": ["The learned potential PET-OMat, finite-difference Hessian to precondition DFT's relaxation, 4 runs (10 atoms): 5 s each on 4 vCPUs (AMD EPYC), summing to 20 s.", "VASP, AM05 relaxation in a fixed cell for the elastic constants, 4 runs (10 atoms, 196 k-points): from 73 s (2 steps) to 1.8 min (3 steps) on 16 vCPUs, summing to 6.2 min.", "Together these used 1.7 vCPU-hours."]}}